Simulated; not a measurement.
{"formula": "V6RhPd", "space_group": "Pm-3", "property": "phonon-limited electrical resistivity", "method": {"name": "An attempt at harmonic phonons and their coupling to the electrons by linear response in r²SCAN, without spin–orbit coupling, and then at the Boltzmann equation, whose result our own script scales to the converged plasma energy", "program": "dft", "known_error": "In our tests it gave 0.35 to 1.6 times the measured resistivities of 37 compounds, and typically 0.85 times."}, "notes": ["Its metals are perfectly ordered here, and a real alloy of them may not be. The resistivity is the ordered model's. Scattering by disorder is left out, and can far outweigh the phonons', so the disordered alloy's may be many times higher.", "Spin fluctuations are left out, and if they are strong here they would add to the resistivity."], "caution": "Some of these results are doubtful; see the notes after them.", "structure": {"cell": {"a": 4.765}, "sites": [["V", "6f", 0.2479, 0, 0.5], ["Rh", "1a", 0, 0, 0], ["Pd", "1b", 0.5, 0.5, 0.5]], "relaxed_in": "r²SCAN", "starting_structure": "a calculated one from the Open Quantum Materials Database"}, "values": {"resistivity_300K_microohm_cm": null}, "ground_state": {"method": "r²SCAN", "program": "dft", "energy_above_hull_meV_per_atom": 13, "magnetic_order": "antiferromagnetic", "kind_of_order_is_decided_in_this_method": false}, "notes_on_the_results": {"notes": ["No value is given. The ground state has moments, which a run in PBEsol didn't keep, and this calculation is of the crystal without them.", "The run's numbers follow all the same. They may be far off.", "The DFT code relaxed the crystal again in r²SCAN, where its volume is 0.2% smaller. Linear response gave its harmonic phonons and their coupling to the electrons, on a mesh that stands for a supercell 14 Å wide. The electrons' smearing of 0.4 eV, with which the phonons were calculated, can hide a weak charge-density wave. For the sums over the Fermi surface, the phonons and their coupling were interpolated onto a much denser mesh.", "By the Boltzmann equation, phonons give a perfect crystal 78.8 μΩ cm at 300 K.", "Carriers, in r²SCAN: a plasma energy of 3.06 eV, 1.17 states per eV per atom at the Fermi level, and a root mean square speed of 0.20 × 10⁶ m/s. The density of states is averaged over much less than 0.1 eV, and a mean over that range differs from it.", "Scattering: λ = 0.73, and λ_tr = 0.74 with each collision counted by how much it turns the current. Half of λ_tr comes from phonons under 24.7 meV. The lifetime, by Drude's formula, is 6.63 fs.", "In μΩ cm, the resistivity is 1207 λ_tr over the square of the plasma energy in eV, times 0.92 for how fully 300 K excites the phonons, and times 0.90 for the rest: the current favours the states that scatter least, and the bands change within kT of the Fermi level. With only the temperature and the phonons' excitation changed, as in Ziman's formula, it rises by 0.386% per K at 300 K, and falls to 8.17 μΩ cm at 77 K, where that formula errs high. Half of the resistivity at 77 K comes from phonons under 22.1 meV.", "The mean free path, weighted by the current, is 2.14 nm. That is so short that a real crystal's resistivity would begin to saturate, below this value. A square wire 8 nm wide along an edge of the cubic cell would have 95.0 μΩ cm, if its walls scatter every electron diffusely. Wires in other directions may differ: in our two tests on cubic metals, they gave up to 7% more in NiAl, and about twice as much in ReO₃.", "By Drude's formula, the resistivity is scaled from the plasma energy on the Fermi surface's mesh to the converged one. The mean free path isn't scaled, and its change with the mesh isn't given. With an eighth of the points on the mesh for the Fermi surface, the resistivity comes out within 1%, and the wire's differs by 1%. The full mesh's density of states is within 3% of the converged one. The phonons' own mesh wasn't refined. The phonons were calculated directly at none of the wavevectors that would double the primitive cell, so an instability there could be missed.", "The remaining notes are on the crystal's structure and ground state.", "The magnetic order is undecided, since the lowest states are too close to rank with confidence. DFT often gives a metal weak moments that the real one lacks, so this one's may not be real."]}, "run_times": {"this_property": ["r²SCAN single point, 2 runs (8 atoms): 11 s (5×5×5 k-mesh) and 13 s (864 k-points) on 4 vCPUs (Intel Xeon).", "r²SCAN relaxation (8 atoms, 432 k-points, 4 steps): 27 s on 4 vCPUs (Intel Xeon).", "r²SCAN DFPT electron–phonon coupling with its ground state, Boltzmann resistivity and Eliashberg equations (8 atoms, 6×6×6 k-mesh, 3×3×3 q-mesh, 18×18×18 fine k- and q-mesh): 6.9 min on 60 vCPUs (Intel Xeon).", "Together these used 7.0 vCPU-hours."]}}